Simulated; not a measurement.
{"formula": "Sr3Ga2NbO9", "space_group": "P-3m1", "property": "magnetic moments under pressure", "method": {"name": "r²SCAN, from cells of slightly less and more volume with the shape and atoms relaxed, at 0 K", "program": "dft", "known_error": "In our tests of r²SCAN on three strongly magnetic metals, the net moment's fall with pressure was within 12% of the measured one in two of them, but three times too small in YFe₂, and in 29 crystals whose d ln m/d ln V was 1 or more, another meta-GGA found no magnetic order in half, and typically differed by a factor of two in the rest."}, "notes": ["The remaining notes are on the crystal's structure and ground state.", "r²SCAN can give a metal moments that are too large, or that the real one lacks, and can choose the wrong order."], "caution": "The crystal's structure or ground state is in some doubt; see the notes after the results.", "values": {"log_moment_slope_with_log_volume": 0.17, "hydrostatic_bulk_modulus_GPa": 170}, "structure": {"cell": {"a": 5.544, "c": 6.868}, "sites": [["Sr", "1a", 0, 0, 0], ["Sr", "2d", "1/3", "2/3", 0.3224], ["Ga", "2d", "1/3", "2/3", 0.8328], ["Nb", "1b", 0, 0, 0.5], ["O", "3e", 0.5, 0, 0], ["O", "6i", 0.167, 0.833, 0.6668]], "relaxed_in": "r²SCAN", "starting_structure": "a calculated one from the Alexandria database"}, "ground_state": {"method": "r²SCAN", "program": "dft", "energy_above_hull_meV_per_atom": 57, "magnetic_order": "antiferromagnetic", "kind_of_order_is_decided_in_this_method": false}, "notes_on_the_results": {"notes": ["With 2% less and more volume (steps of 0.02 in ln V), and the shape and atoms relaxed, in the same magnetic order, the pressure changes by +3.56 and −3.25 GPa, which is a bulk modulus of 170 GPa. Each 1% of volume changes a by 0.34% and c by 0.32%.", "The integral of the spin density's size, which is 0.07 μB per atom, changes by −0.36% when squeezed and by +0.33% when stretched, so d ln m/d ln V is 0.17.", "The remaining notes are on the crystal's structure and ground state.", "The magnetic order is undecided, since the lowest states are too close to rank with confidence.", "The ground state's Fermi level lies about 0.2 eV below a gap of about 3.7 eV, with 2 holes between them for every 30 atoms. The crystal's carriers and moments are those of holes in its anions' p bands. A functional without exact exchange spreads such holes too far, and so can a hybrid on the same symmetric structure. A real crystal would probably trap them, on single anions or in bonds between two, and not be a magnetic metal."]}, "run_times": {"this_property": ["r²SCAN relaxation in a fixed cell, 5 runs (30 atoms, 243 k-points, spin-polarised): from 18 s (1 step) to 2.0 min (4 steps) on 16 vCPUs, summing to 5.8 min."]}}